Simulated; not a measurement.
{"formula": "TlMnCl3", "space_group": "Pm-3m", "property": "the elastic constants, and the bulk, shear and Young's moduli", "method": {"name": "small strains, starting from the crystal as relaxed in BLYP", "program": "our DFT code", "run_in": "BLYP", "as_run": ["Our DFT code strained the relaxed crystal, in BLYP."], "in_general": "The cell is strained slightly along each independent direction, its atoms are relaxed, and the elastic constants are read from the stresses, in the ground state's own method and magnetic order. The moduli are Hill's means for a dense polycrystal at 0 K. They say how a perfect crystal gives at first, and nothing of when it yields or breaks. Our DFT code, VASP or ABINIT gives the forces and stresses, and our own scripts fit the constants to them. Outside our DFT code they also relax the atoms, and they correct VASP's stress for its cutoff."}, "notes": ["Our DFT code strained the relaxed crystal, in BLYP."], "structure": {"cell": {"a": 5.144}, "sites": [["Tl", "1a", 0, 0, 0], ["Mn", "1b", 0.5, 0.5, 0.5], ["Cl", "3c", 0, 0.5, 0.5]], "relaxed_in": "BLYP", "starting_structure": "a calculated one from the Materials Project"}, "values": {"bulk_modulus_in_GPa": 30, "shear_modulus_in_GPa": 14, "Young's_modulus_in_GPa": 35}, "notes_on_the_results": {"notes": ["Elastic constants in GPa (atoms relaxed under strains of about 1%): C₁₁ = 46.1, C₁₂ = 22.1, C₄₄ = 14.6.", "A polycrystal, by Hill's mean: bulk modulus 30.1 GPa, shear modulus 13.5 GPa, Young's modulus 35.3 GPa, Poisson's ratio 0.30."]}, "run_times": {"this_calculation": ["Our DFT code, BLYP relaxation in a fixed cell for the elastic constants, 3 runs (10 atoms, 4×4×4 k-mesh, spin-polarised, 1 step): 5 to 8 s each on 4 vCPUs (AMD EPYC), summing to 19 s."]}}